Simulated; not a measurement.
{"formula": "Mg6Ir", "space_group": "Cmcm", "property": "orbital make-up of the electronic states", "method": {"name": "r²SCAN, with Löwdin's projections of the states", "program": "our DFT code", "known_error": "In our tests on 61 crystals, our DFT code and VASP agreed within 0.05 eV on a centre and 1 point on a share nine times in ten, but another choice of orbitals often changes a share by 10 to 60% of itself, and typically moves a centre by 0.1 eV, or by 0.3 for an early metal's d and 0.7 for a metal's p."}, "notes": ["Our DFT code projects the states on free atoms' orbitals, made orthogonal by Löwdin's method, and our own script averages over energy, so counts and shares are approximate.", "A shell's centre is the mean energy of the middle 80% of its filled states, over all its element's atoms, and its marks are the means around their 10% and 90% points. Its count includes its share of the bonds, so a formally empty shell has one too.", "Energies are from the Fermi level, and states are counted down to −12 eV. A shell may have gaps between its marks, so its centre is a mean and needn't be a level. Weight in a distant band can pull a mark far out, and the centre too.", "Densities of states are of both spins, and are converged to about 5%, except beside narrow peaks and in dips. Those at the Fermi level are averaged over about 0.1 eV, so beside a steep edge they take in its tail.", "These states are calculated without spin–orbit coupling, which would split Ir 5d."], "caution": "Some of these results are doubtful; see the notes after them.", "values": {"filled_shells": {"Ir 5d": {"electrons_per_atom": 8.8, "centre_eV": -2.29, "lower_mark_eV": -3.3, "upper_mark_eV": -1.2}}, "states_at_the_fermi_level_per_eV_per_atom": 0.44, "mean_states_per_eV_per_atom_in_ranges_from_the_fermi_level": {"−1.5 to 0 eV": 0.42, "−0.3 to 0 eV": 0.43, "0 to 0.3 eV": 0.39, "0 to 1.5 eV": 0.34}, "shares_at_the_fermi_level_percent": {"Ir 5d": 15, "the rest": 85}, "states_at_the_fermi_level_per_eV_per_atom_of_its_element": {"Ir 5d": 0.47}}, "structure": {"cell": {"a": 8.399, "b": 7.372, "c": 9.133}, "sites": [["Mg", "8e", 0.1717, 0, 0], ["Mg", "8f", 0, 0.3333, 0.0862], ["Mg", "8g", 0.1852, 0.7131, 0.25], ["Ir", "4c", 0, 0.0318, 0.25]], "relaxed_in": "r²SCAN", "starting_structure": "a calculated one from the Alexandria database"}, "ground_state": {"method": "r²SCAN", "program": "our DFT code", "energy_above_hull_meV_per_atom": 42, "magnetic_order": "none"}, "notes_on_the_results": {"notes": ["Within 1.5 eV of the Fermi level the density of states, per eV and atom and averaged over about 0.1 eV, is highest (0.51) at the lower end of that range. Within 1.5 eV of the Fermi level it is lowest (0.25) at +1.20 eV.", "The rest of the states lies in shells that aren't named, such as most elements' outer s, or in no orbital, as between the atoms. At the Fermi level it is so large that the named shells are a poor description. Most metals' empty p shells aren't projected on, so their neighbours' counts and shares take in part of that weight."]}, "run_times": {"this_property": ["Our DFT code, r²SCAN single point with density of states (14 atoms, 196 k-points, 1,152-point k-mesh for the density of states): 34 s on 16 vCPUs (AMD EPYC)."]}}